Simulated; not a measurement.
{"formula": "Li2TlBi3S6", "space_group": "C2/m", "property": "effective masses", "method": {"name": "r²SCAN without spin–orbit coupling or phonons, as the bare bands' conductivity masses, averaged over each edge's carriers at 300 K", "program": "The DFT code and BoltzTraP2 26.3.1", "known_error": "In our tests on two lead chalcogenides, of whose gaps spin–orbit coupling takes much, masses without it were about four times the measured ones or more."}, "notes": ["A carrier's mass is the harmonic mean over directions.", "The distance to the next band is the least at one k-point, among the states within 0.1 eV of the edge.", "The remaining notes are on the crystal's structure and ground state.", "The ground state's two gaps alone don't show whether spin–orbit coupling has inverted the bands.", "Without spin–orbit coupling, the gap in r²SCAN of a compound of Pb, Bi or Po can be far wider than the real one, as it is in PbTe and Bi₂Te₃.", "With spin–orbit coupling a gap in r²SCAN is usually too narrow, unless the bands are inverted, so it needn't be nearer the real one than the gap without."], "caution": "Some of these results are doubtful; see the notes after them.", "values": {"electron_mass_mₑ": 0.25, "electron_masses_by_direction_mₑ": {"at 5° from [101]": 0.16, "along b": 0.27, "at 21° from c": 0.45}, "electron_density_of_states_mass_mₑ": 0.26, "effective_density_of_conduction_states_at_300_K_per_cm3": 3.3e+18, "conduction_bottom_at": "Γ", "distance_to_the_next_conduction_band_eV": 1.06, "hole_mass_mₑ": 0.39, "hole_masses_by_direction_mₑ": {"along c": 0.27, "along b": 0.27, "normal to the bc plane": 3.3}, "hole_density_of_states_mass_mₑ": 0.78, "effective_density_of_valence_states_at_300_K_per_cm3": 1.7e+19, "valence_top_at": "Γ", "distance_to_the_next_valence_band_eV": 0.62}, "structure": {"cell": {"a": 17.304, "b": 4.049, "c": 8.504, "beta": 101.72}, "sites": [["Li", "4i", 0.3347, 0, 0.7143], ["Tl", "2a", 0, 0, 0], ["Bi", "2c", 0, 0, 0.5], ["Bi", "4i", 0.3339, 0, 0.1682], ["S", "4i", 0.169, 0, 0.6175], ["S", "4i", 0.1792, 0, 0.104], ["S", "4i", 0.482, 0, 0.7175]], "relaxed_in": "r²SCAN", "starting_structure": "a calculated one from the Alexandria database"}, "ground_state": {"method": "r²SCAN", "program": "dft", "energy_above_hull_meV_per_atom": 25, "magnetic_order": "none"}, "notes_on_the_results": {"notes": ["Spin–orbit coupling, which is left out, takes much of HSE06's gap, so the real masses may be far from these, and even several times lighter.", "Spin–orbit coupling may invert these bands, which would make these masses false."]}, "run_times": {"this_property": ["r²SCAN single point with band energies, 5 runs (12 atoms, 96 k-points): from 8 s (bands at 58 k-points) to 36 s (bands at 320 k-points) on 16 vCPUs, summing to 98 s.", "BoltzTraP2, band interpolation and Boltzmann transport (12 atoms, 2 bands, 561 irreducible k-points): 7 s on 4 vCPUs (AMD EPYC).", "Together these used 27 vCPU-minutes."]}}